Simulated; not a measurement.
{"title": "The binding of Ti–O pairs in fcc-Co", "host": {"structure": "face-centred cubic", "space_group": "Fm-3m (225)", "sites_in_the_supercell": 108, "its_shortest_side_Å": 10.5}, "method": "Plane-wave PAW DFT in VASP 6.6.1, at 0 K and with no zero-point energy, in one periodic supercell of the ideal crystal. The learned potential PET-MAD proposed starts, and r²SCAN relaxed them. PBEsol and RPBE are single points on those structures, scaled to each one's own volume, and might themselves prefer others. All three share r²SCAN's corrections for a denser k-mesh and for elastic images. Relaxations were at a fixed lattice, at 420 eV on a 2×2×2 shifted mesh. The pairs' began shaken, and any symmetry that they nearly ended with was then made exact. The guests' values are from final single points at 500 eV, on a 4×4×4 shifted mesh, with Gaussian smearing of 0.2 eV extrapolated to none. The denser mesh is 6×6×6 shifted, with r²SCAN's density held, so VASP warns of its stress and forces, which aren't used. The potential relaxed 33 placings of the pair, and r²SCAN 5 of those: the nearest few, and the potential's lowest. So a lower form, or a bound one further apart, can have been missed. Sites are compared without the correction for images, with a replaced atom going to the bulk. The host is ferromagnetic, and a negative moment is opposed to it. Alone, Ti started with a moment each way. In a pair, each moment started the way that was lower alone.", "definitions": "A binding energy is the total energy of the two lone guests' cells, less that of the pair's cell and the perfect one, so it's positive where they attract. It's corrected for each cell's elastic energy with its periodic images, by point dipoles in an anisotropic continuum, from r²SCAN's stresses and stiffness in all three methods. Each guest is on the site that r²SCAN found lowest for it alone, of those listed as tried, and may shift in a pair. Only the lowest place of each sort is given, and another, such as a second kind of void, can lie within 0.03 eV. The host lacks only the atoms that the guests replace. No further vacancy, antisite or third guest takes part, and nothing precipitates, though any of those may lie far lower. Spins are collinear, with no spin–orbit coupling. A relaxation volume is that by which the free crystal would swell, and a moment is that in the atom's own sphere. A guest's neighbours are the host's atoms up to 0.35 Å beyond its nearest. A lone guest's offset of under 0.1 Å from its site may only be left from a shaken start.", "lab_check": "Pairs of a substitutional and an interstitial guest missed our mark against measurements. For O with Ti, V and Ta in Nb, r²SCAN binds too weakly by 0.19, 0.14 and 0.24 eV (27, 25 and 80%), so its mean error is 37% of their mean binding, where the mark was 30%. The signs and the order are right. Those measurements (Lauf and Altstetter, Acta Metall. 27, 1979) rest on a model of trapping in alloys of a few per cent. No other host, and no interstitial but O, was checked.", "known_errors": "The cell's size is probably the largest error. Going from 108 to 256 atoms moved r²SCAN's binding energy of the closest pair by 0.004 eV (2%) for Al–Al in Cu and 0.005 (10%) for Cu–Cu in Al, but by 0.08 (48%) for Ti–O in Al, whose greatest fell by 0.06 (60%). So one of under about 0.1 eV may be the cell's, even where the methods agree. Relaxing at the coarser settings can leave 0.02 eV, which is 20% of a weak binding of 0.1 eV. In five cases, denser meshes moved r²SCAN's by up to 0.024 eV (at most 14% of a case's largest), and the other two methods', with the shared correction, by up to 0.04 (at most 42%). In two, a higher cutoff with harder datasets moved them by up to 0.008 eV (5%). Those tests moved a lone guest's relaxation volume by up to 1.3 Å³ (20%). A harder search with the same potential, from another seed, found no lower pair in 6 of 6 cases. All these tests were in Al or Cu, but for one of the self-consistent mesh in Mo. Halving the smearing moves a binding energy by 0.005 eV on average (5% of a weak one), and by up to 0.025. No second code has repeated these values.", "host's_volume_per_atom_Å³": {"r²SCAN": 10.84, "PBEsol": 10.37, "RPBE": 11.2}, "lone_guests_in_r²SCAN": {"Ti": {"site": "in place of Co", "neighbours_Å": "12 Co at 2.54", "off_its_site_Å": 0.0, "Bader_charge": 1.32, "moment_μB": -0.73, "relaxation_volume_Å³": 4.5, "principal_elastic_dipoles_eV": [5.8, 5.8, 5.8]}, "O": {"site": "between the sites", "other_sites_tried_eV_above_it": {"off-centre in a vacancy of Co": 0.71}, "neighbours_Å": "6 Co at 1.93", "Bader_charge": -1.16, "moment_μB": 0.17, "relaxation_volume_Å³": 9.8, "principal_elastic_dipoles_eV": [12.8, 12.8, 12.8]}}, "pairs": [{"distance_Å": 1.83, "binding_energy_eV": {"r²SCAN": -0.117, "PBEsol": -0.083, "RPBE": 0.142}, "of_which_the_corrections_eV": {"for_images": 0.034, "to_the_densest_mesh": -0.007}, "r²SCAN": {"shared_neighbours": 3, "change_in_relaxation_volume_Å³": 1.1, "host's_largest_move_Å": 0.36, "Ti": {"neighbours_Å": "3 Co at 2.52, 6 Co at 2.57, 3 Co at 2.79", "off_its_site_Å": 0.05, "Bader_charge": 1.46, "moment_μB": -0.54}, "O": {"neighbours_Å": "3 Co at 1.81", "Bader_charge": -1.1, "moment_μB": 0.06}}}, {"distance_Å": 1.89, "binding_energy_eV": {"r²SCAN": 0.906, "PBEsol": 0.738, "RPBE": 0.813}, "of_which_the_corrections_eV": {"for_images": 0.018, "to_the_densest_mesh": -0.008}, "r²SCAN": {"shared_neighbours": 4, "change_in_relaxation_volume_Å³": -0.6, "host's_largest_move_Å": 0.19, "Ti": {"neighbours_Å": "4 Co at 2.48, 4 Co at 2.57, 4 Co at 2.73", "off_its_site_Å": 0.14, "Bader_charge": 1.41, "moment_μB": -0.58}, "O": {"neighbours_Å": "1 Co at 1.93, 4 Co at 1.94", "Bader_charge": -1.2, "moment_μB": 0.1}}}, {"distance_Å": 3.08, "binding_energy_eV": {"r²SCAN": -0.018, "PBEsol": 0.001, "RPBE": -0.028}, "of_which_the_corrections_eV": {"for_images": 0.02, "to_the_densest_mesh": -0.007}, "r²SCAN": {"shared_neighbours": 3, "change_in_relaxation_volume_Å³": -0.1, "host's_largest_move_Å": 0.18, "Ti": {"neighbours_Å": "3 Co at 2.50, 6 Co at 2.55, 3 Co at 2.59", "off_its_site_Å": 0.06, "Bader_charge": 1.31, "moment_μB": -0.78}, "O": {"neighbours_Å": "3 Co at 1.92, 3 Co at 1.94", "Bader_charge": -1.16, "moment_μB": 0.17}}}, {"distance_Å": 3.96, "binding_energy_eV": {"r²SCAN": -0.02, "PBEsol": -0.017, "RPBE": -0.015}, "of_which_the_corrections_eV": {"for_images": 0.019, "to_the_densest_mesh": -0.012}, "r²SCAN": {"shared_neighbours": 1, "change_in_relaxation_volume_Å³": 0.0, "host's_largest_move_Å": 0.18, "Ti": {"neighbours_Å": "1 Co at 2.44, 1 Co at 2.52, 2 Co at 2.53, 3 Co at 2.54, 1 Co at 2.55, 2 Co at 2.56, 2 Co at 2.57", "off_its_site_Å": 0.03, "Bader_charge": 1.32, "moment_μB": -0.73}, "O": {"neighbours_Å": "1 Co at 1.91, 2 Co at 1.92, 3 Co at 1.93", "Bader_charge": -1.16, "moment_μB": 0.17}}}], "greatest_binding_energy_of_these_eV": {"r²SCAN": 0.906, "PBEsol": 0.738, "RPBE": 0.813}, "the_methods'_agreement": {"r²SCAN's_lowest_form_within_0.15_Å_of_the_closest": "attracts in r²SCAN, PBEsol and RPBE", "each_method's_lowest_form": "attracts in r²SCAN, PBEsol and RPBE", "methods_that_prefer_another_form_than_r²SCAN's_by_over_0.02_eV": "none"}, "pairing_constant": {"about": "The number of pairs over the product of the lone guests' numbers, all three counted per host atom, in a dilute solution at equilibrium. It's summed over the listed forms that bind, each by its number of orientations, and has no vibrational or magnetic entropy, so it's good only to an order of magnitude at best. It's less sure where a lone guest rattles on its site, as F does in Cu, whose 24 orientations could as well count as one. The guests may not move fast enough to reach it.", "log10_at_100_°C": {"r²SCAN": 13.0, "PBEsol": 10.7, "RPBE": 11.8}, "log10_at_400_°C": {"r²SCAN": 7.6, "PBEsol": 6.3, "RPBE": 6.9}}, "atoms_near_r²SCAN's_lowest_pair_Å": "Ti 0.00 0.00 0.00; O 0.00 1.89 0.00; Co 0.00 3.82 0.00; Co -1.94 1.92 0.00; Co 0.00 1.92 1.94; Co 1.94 1.92 0.00; Co 0.00 1.92 -1.94; Co -1.83 -1.67 0.00; Co 0.00 -1.67 1.83; Co 1.83 -1.67 0.00; Co 0.00 -1.67 -1.83; Co -1.82 0.11 1.82; Co 1.82 0.11 1.82; Co -1.82 0.11 -1.82; Co 1.82 0.11 -1.82; Co -1.78 3.68 1.78; Co 1.78 3.68 1.78; Co -1.78 3.68 -1.78; Co 1.78 3.68 -1.78; Co 0.00 -3.33 0.00", "doubts": ["r²SCAN overstates cobalt's moment, which may shift these energies. In this host it often binds close pairs with C or N far more strongly than the other two methods, by enough to change the sign."], "run_times": ["a reference's energy against its size, by r²SCAN in VASP (1 atoms): 170 s on 32 vCPUs (AMD EPYC).", "a reference's energy against its size, by PBEsol in VASP (1 atoms): 71 s on 32 vCPUs (AMD EPYC).", "a reference's energy against its size, by RPBE in VASP (1 atoms): 87 s on 32 vCPUs (AMD EPYC).", "a relaxation by r²SCAN at the quick settings, in VASP, 13 runs (108 to 109 atoms): 1,500 to 11,251 s each on 32 vCPUs (AMD EPYC, Intel Xeon).", "the strained host, for its stiffness, by r²SCAN in VASP, 6 runs (1 atoms): 1,172 to 3,256 s each on 32 vCPUs (AMD EPYC).", "tests of the perfect cell for a distortion and a moment, by r²SCAN in VASP (108 atoms): 7,159 s on 32 vCPUs (AMD EPYC).", "a single point by r²SCAN at the final settings, and on a denser mesh with its density held, in VASP, 9 runs (108 to 109 atoms): 2,373 to 28,721 s each on 32 vCPUs (AMD EPYC, Intel Xeon).", "a search with the learned potential PET-MAD, 6 runs: 27 to 251 s each on 8 vCPUs (AMD EPYC, Intel Xeon).", "a single point by PBEsol at the final settings, in VASP, 7 runs (108 to 109 atoms): 699 to 9,129 s each on 32 vCPUs (AMD EPYC, Intel Xeon).", "a single point by RPBE at the final settings, in VASP, 7 runs (108 to 109 atoms): 749 to 8,409 s each on 32 vCPUs (AMD EPYC, Intel Xeon)."]}